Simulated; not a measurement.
{"formula": "ZnBeSi2N4", "space_group": "I-4", "property": "point defect", "of": {"defect": "Pm on Zn's site"}, "method": {"name": "r²SCAN supercell at one k-point, searched from several starting structures in PBEsol, corrected for its size, and set against HSE06's band edges, with the 4f electrons of Pm held in the core, as many as Pm³⁺ has", "program": "VASP 6.6.1, with our DFT code for the band edges and the permittivity, and pydefect 0.10.1 for the correction", "known_error": "This sort of defect wasn't checked systematically, but donors' levels deeper than 0.1 eV were 0.4 eV from measured ones on average, and anion vacancies' 0.6 eV; any level at which the 4f shell of Pm gains or loses an electron is missing, and so is any charge that needs one; formation energies were 0.5 eV off for Schottky and Frenkel pairs, nearly all in halides, and a like calculation of neutral oxygen vacancies was 0.8 eV off."}, "notes": ["Charges from +1 to −1 were calculated, in a supercell of 96 atoms whose images lie 9.9 Å apart. There, at one mean-value k-point, away from Γ, VASP relaxed ten defect structures with PBEsol, and then, with r²SCAN, the best at each charge that the defect held. A relaxation stops, often at its first step in the second functional, once it is predicted to gain under 4 meV more in the first or 8 meV in the second, and that gain is counted. One that runs out of steps may have up to 50 meV left. The size correction (after Kumagai and Oba) uses a static permittivity of 8.7 to 9.1 by axis.", "Aligned by the mean electrostatic potential, HSE06's valence-band top lies 0.75 eV below r²SCAN's, and its conduction-band bottom 0.01 eV below r²SCAN's, whose gap is 4.04 eV with the supercell's settings. Unless it is said below, a deep level stays put while those edges move, so its depth changes by that edge's shift.", "The remaining notes are on the crystal's structure and ground state.", "The gap in r²SCAN is typically 20 to 30% too narrow, by our tests."], "caution": "Some of these results are doubtful; see the notes after them.", "structure": {"cell": {"a": 4.24, "c": 8.256}, "sites": [["Zn", "2a", 0, 0, 0], ["Be", "2c", 0, 0.5, 0.25], ["Si", "2b", 0, 0, 0.5], ["Si", "2d", 0, 0.5, 0.75], ["N", "8g", 0.219, 0.2311, 0.6336]], "relaxed_in": "r²SCAN", "starting_structure": "a calculated one from the Open Quantum Materials Database"}, "values": {"host_band_gap_eV": 4.79, "stable_charges": [1, 0], "further_charges_may_be_stable": true, "transition_levels": [{"charges": "+1/0", "above_valence_band_eV": 4.71, "below_conduction_band_eV": 0.07, "kind": "shallow donor"}], "formation_energy_with_fermi_level_at_valence_band_top_eV": {"+1": 1.26, "0": 5.97}, "formation_energy_with_fermi_level_in_mid_gap_eV": 3.66, "growth_for_these_energies": {"favours_the_defect": "most", "chemical_potentials_from_elements_at_0_K_eV": {"Pm": -2.79, "Zn": -0.03}, "in_equilibrium_with": ["the phases into which the crystal would decompose, in its place", "N₂ gas at 1000 K and 1 bar", "solid ZnSiN₂ from the Materials Project", "solid PmZn₁₁ (structure by analogy)", "solid Pm₃Si₆N₁₁ (structure by analogy)"]}}, "ground_state": {"method": "r²SCAN", "program": "our DFT code", "energy_above_hull_meV_per_atom": 51, "magnetic_order": "none"}, "notes_on_the_results": {"notes": ["The level (+1/0) is shallow: no deeper state of its electron was found by a search that began in PBEsol, and a hydrogen-like model with a calculated band mass of 0.44 free-electron masses binds it by roughly 0.075 eV.", "At a charge of +1, it has 4 N at 2.20 Å, where Zn had 4 N at 1.98 Å.", "These energies put the crystal 51 meV per atom above its competing phases of other formulas, so it is taken as level with them, which narrows the chemical potentials' range or fixes them.", "The 4f electrons of Pm are held in the core, so any band edge, level or trapping that they would bring is left out. At a charge of −1 the extra electrons spread widely from each of the search's usual starting structures that settled in PBEsol, whose conduction band lies too low. So three distorted starting structures were relaxed again at a k-point where that band lies 0.51 eV higher. The lowest structure that kept those electrons localised wasn't the best at that charge back at the usual k-point. A DX centre isn't ruled out.", "With the Fermi level at the valence-band top, the formation energy is 11.90 eV at a charge of −1. By these runs that charge is never stable, and in a larger cell the defect may not keep it.", "N₂ is taken as no richer than at 1000 K and 1 bar, and all else is at 0 K. No growth is in equilibrium with so unstable a crystal. Its own atoms' chemical potentials are on average 0.05 eV higher than those that are used, and one element's may be many times that, which would shift the formation energies, but not the levels.", "Only the nearest neighbours are listed, so longer bonds may be left out. HSE06 often makes so wide a gap too narrow, by a few tenths of an eV or, in the widest, by over 2 eV, so levels may lie further from one edge or both than is given, and one just inside the true gap may be missed. The edges' error also passes into the formation energies of charged states, and of those with a shallow or localised carrier."]}, "run_times": {"this_property": ["Our DFT code, r²SCAN single point (8 atoms, 128 k-points): 6 s on 4 vCPUs (Intel Xeon Platinum 8259CL).", "Our DFT code, HSE06 single point with band energies (8 atoms, 75 k-points, bands at 3 k-points): 19 s on 16 vCPUs (AMD EPYC).", "Our DFT code, r²SCAN single point with band energies (8 atoms, 245 k-points, bands at 4 k-points): 7 s on 4 vCPUs (AMD EPYC).", "Our DFT code, r²SCAN DFPT Γ-point phonons, permittivity and Born charges with their ground state (8 atoms, 128 k-points, further k-points of its own for the field's response): 12 s on 16 vCPUs (AMD EPYC).", "pydefect, finite-size charge corrections, 17 runs: 2 to 3 s each on 4 vCPUs, summing to 38 s.", "Its runs, timed or not, include those on the perfect crystal, and any on an element, but not those behind its hull of competing phases."]}}